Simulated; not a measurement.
{"formula": "Cu2MgSe2", "space_group": "P2_1", "property": "effective masses", "method": {"name": "r²SCAN without spin–orbit coupling or phonons, as the bare bands' conductivity masses, averaged over each edge's carriers at 300 K", "program": "The DFT code and BoltzTraP2 26.3.1"}, "notes": ["A carrier's mass is the harmonic mean over directions.", "The distance to the next band is the least at one k-point, among the states within 0.1 eV of the edge.", "Values are capped at 50 mₑ. A heavier mass is only rough, and the interpolation's noise can make it far too light.", "Coordinates of k are in the reciprocal axes of the conventional cell.", "The remaining notes are on the crystal's structure and ground state.", "r²SCAN puts Cu's and Ag's filled d levels too high, so such a compound's gap is typically 0.6 to 1.1 eV too narrow, and can close."], "caution": "Some of these results are doubtful; see the notes after them.", "values": {"electron_mass_mₑ": 0.21, "electron_masses_by_direction_mₑ": {"along b": 0.17, "at 18° from [101]": 0.18, "at 34° from a": 0.37}, "electron_density_of_states_mass_mₑ": 0.22, "effective_density_of_conduction_states_at_300_K_per_cm3": 2.5e+18, "conduction_bottom_at": "Γ", "distance_to_the_next_conduction_band_eV": 0.82, "hole_mass_mₑ": 0.74, "hole_masses_by_direction_mₑ": {"along b": 0.25, "along a": 13, "normal to the ab plane": "over 50"}, "hole_density_of_states_mass_mₑ": 3.2, "effective_density_of_valence_states_at_300_K_per_cm3": 1.4e+20, "valence_top_at": "zone-boundary point k = (0.5, 0, 0)", "distance_to_the_next_valence_band_eV": 0.73}, "structure": {"cell": {"a": 4.159, "b": 4.16, "c": 12.29, "beta": 93.33}, "sites": [["Cu", "2a", 0.0754, 0, 0.0517], ["Cu", "2a", 0.1512, 0.8479, 0.468], ["Mg", "2a", 0.291, 0.9958, 0.7389], ["Se", "2a", 0.1827, 0.5001, 0.1385], ["Se", "2a", 0.3509, 0.4978, 0.6166]], "relaxed_in": "r²SCAN", "starting_structure": "a calculated one from the Alexandria database"}, "ground_state": {"method": "r²SCAN", "program": "dft", "energy_above_hull_meV_per_atom": 104, "magnetic_order": "none"}, "notes_on_the_results": {"notes": ["Holes, whose edge lies at the zone-boundary point k = (0.5, 0, 0): 0.25 mₑ along b, 13.3 along a and 510 normal to the ab plane, with a harmonic mean of 0.74. Their density-of-states mass, with all bands and valleys, is 3.19 mₑ. At the edge's own wavevector, the next band lies 1.09 eV lower. Among the states within 0.1 eV of the edge, that vertical distance falls to about 0.73 eV.", "The gap of these bands, 0.42 eV, is well under HSE06's with spin–orbit coupling, 1.15, so a light band's mass is probably too light."], "on_the_method": {"known_error": "These bands' gap is far from HSE06's, which our tests don't cover, and a light band's mass can then be off by a factor of two or more."}}, "run_times": {"this_property": ["r²SCAN single point with band energies, 6 runs (10 atoms, 112 k-points): from 18 s (bands at 80 k-points) to 47 s (bands at 320 k-points) on 16 vCPUs, summing to 2.6 min.", "BoltzTraP2, band interpolation and Boltzmann transport (10 atoms, 2 bands, 568 irreducible k-points): 26 s on 4 vCPUs (AMD EPYC).", "Together these used 44 vCPU-minutes."]}}